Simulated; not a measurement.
{"formula": "K2GeTeO6", "space_group": "R3", "property": "spin–orbit splittings at the band edges", "method": {"name": "r²SCAN with spin–orbit coupling", "program": "dft", "known_error": "In our tests on 11 semiconductors with no atom heavier than tellurium, r²SCAN's split-off energies were typically 5% under the measured ones (in Carrier and Wei, arXiv:cond-mat/0403409), while its gaps are usually too narrow, and its spin splittings have had only one test against measurement (Sakano et al., arXiv:1205.3005)."}, "notes": ["The bands, and so the gap, were made self-consistent with spin–orbit coupling, with no atom moved.", "Coordinates of k are in the reciprocal axes of the conventional cell.", "The remaining notes are on the crystal's structure and ground state.", "The gap in r²SCAN is typically 20 to 30% too narrow, by our tests."], "structure": {"cell": {"a": 5.188, "c": 18.339}, "sites": [["K", "3a", 0, 0, 0], ["K", "3a", 0, 0, 0.2852], ["Ge", "3a", 0, 0, 0.4776], ["Te", "3a", 0, 0, 0.8069], ["O", "9b", 0.0065, 0.3999, 0.0821], ["O", "9b", 0.0633, 0.7301, 0.5351]], "relaxed_in": "r²SCAN", "starting_structure": "a calculated one, made by putting other elements into a structure from the Materials Project or the Crystallography Open Database and relaxing it with the learned potential PET-OMat"}, "values": {"r²SCAN_gap_without_the_coupling_eV": 3.69, "r²SCAN_gap_with_the_coupling_eV": 3.69, "valence_top_at": "near k = (0.29, −0.17, 0.96)", "conduction_bottom_at": "Γ", "valence_spin_splitting_meV": 6, "conduction_spin_splitting_meV": 0, "conduction_spin_splitting_coefficient_α_eV_Å": "under 0.05"}, "ground_state": {"method": "r²SCAN", "program": "dft", "energy_above_hull_meV_per_atom": 0, "magnetic_order": "none"}, "notes_on_the_results": {"notes": ["Without the coupling, neither edge is a threefold level that lies clear of the other bands, so no split-off energy is given.", "Spins at the valence edge: the band's two branches lie 5.6 meV apart. The edge is a valley away from the k-points at which time reversal makes them meet, so it has no linear coefficient. Of such points the band comes nearest to the edge at the zone-boundary point k = (0.5, 0, 0.5), 73 meV lower, near which its branches part by 2αk, with α of 0.06 eV Å roughly along [2 −3 −1] and next to nothing across it.", "Spins at the conduction edge: the band's two branches lie within 1 meV of each other. Near Γ they have no splitting that is linear in k, or one with a coefficient under 0.05 eV Å."]}, "run_times": {"this_property": ["r²SCAN+SOC single point with band energies (10 atoms, 81 k-points, with a search for the band edges over many further k-points): 23 s on 16 vCPUs (Intel Xeon)."]}}